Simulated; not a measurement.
{"formula": "Ba2Ir3CuSn4", "space_group": "P-4m2", "property": "electric field gradients and quadrupole couplings", "method": {"name": "r²SCAN", "program": "dft", "known_error": "These runs use's own PAW data, which differ from the ground state's."}, "notes": ["The gradients are for atoms at rest. Vzz is the tensor's principal value of largest size. A coupling is the size of eQVzz/h, for the isotope's tabulated quadrupole moment Q (Stone, IAEA, INDC(NDS)-0833, 2021). A site's number counts its element's sites in the structure's order.", "Spin–orbit coupling is left out, which can move the gradients at and beside Ir and Sn. In our tests it moved some heavy elements' by next to nothing, and Bi's in Bi₂Se₃ by over half."], "caution": "Some of these results are doubtful; see the notes after them.", "values": {"sites": {"Ba": {"Vzz_1e21_V_per_m2": 4.05, "asymmetry": 0.53, "isotope": "137Ba", "quadrupole_coupling_size_MHz": 23.1, "highest_NQR_line_MHz": 12.1}, "Ir1": {"Vzz_1e21_V_per_m2": 12.1, "asymmetry": 0.0, "Vzz_axis": "along c", "isotope": "191Ir", "quadrupole_coupling_size_MHz": 238, "highest_NQR_line_MHz": 119}, "Ir2": {"Vzz_1e21_V_per_m2": -7.68, "asymmetry": 0.13, "Vzz_axis": "along c (towards a neighbouring Sn)", "isotope": "191Ir", "quadrupole_coupling_size_MHz": 152, "highest_NQR_line_MHz": 76.0}, "Cu": {"Vzz_1e21_V_per_m2": 2.81, "asymmetry": 0.0, "isotope": "63Cu", "quadrupole_coupling_size_MHz": 15.0, "highest_NQR_line_MHz": 7.48}, "Sn1": {"Vzz_1e21_V_per_m2": -6.15, "asymmetry": 0.0}, "Sn2": {"Vzz_1e21_V_per_m2": -7.08, "asymmetry": 0.0}, "Sn3": {"Vzz_1e21_V_per_m2": 6.62, "asymmetry": 0.54}}}, "structure": {"cell": {"a": 4.693, "c": 10.664}, "sites": [["Ba", "2g", 0, 0.5, 0.2438], ["Ir", "1a", 0, 0, 0], ["Ir", "2g", 0, 0.5, 0.6265], ["Cu", "1b", 0.5, 0.5, 0], ["Sn", "1c", 0.5, 0.5, 0.5], ["Sn", "1d", 0, 0, 0.5], ["Sn", "2g", 0, 0.5, 0.8789]], "relaxed_in": "r²SCAN", "starting_structure": "a calculated one from the Alexandria database"}, "ground_state": {"method": "r²SCAN", "program": "dft", "energy_above_hull_meV_per_atom": 62, "magnetic_order": "none"}, "notes_on_the_results": {"notes": ["By Löwdin's projections in the DFT code, Ir1's d orbitals hold 8.27 electrons, and dxy + dx²−y² − (dxz + dyz)/2 − dz² is −0.15, with z along the axis of Vzz; Ir2's d orbitals hold 8.25 electrons, and dxy + dx²−y² − (dxz + dyz)/2 − dz² is −0.02, with z along the axis of Vzz. These counts move charge from anions to cations, so they compare only between sites with like neighbours, and to about 0.03 electron. A positive imbalance makes Vzz more positive, but uneven p orbitals, which aren't counted, often outweigh it.", "The gradient at Ir1 and Ir2 is less sure than the known error says.", "At Ba, Cu, Sn1, Sn2 and Sn3, a coarser mesh of k-points may change the gradient by up to a quarter, or by 0.04 × 10²¹ V/m² where it is small."]}, "run_times": {"this_property": ["r²SCAN single point with electric field gradients (10 atoms, 1,620 k-points): 68 s on 4 vCPUs (Intel Xeon).", "r²SCAN single point with electric field gradients on a coarser k-mesh as a check (10 atoms, 784 k-points): 78 s on 4 vCPUs (Intel Xeon).", "r²SCAN single point (10 atoms, 384 k-points): 27 s on 4 vCPUs (AMD EPYC).", "Together these used 12 vCPU-minutes."]}}